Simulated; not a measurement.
{"formula": "C24H18N6", "space_group": "P-1", "property": "Bader charges", "method": {"name": "r²SCAN+rVV10, with Bader's analysis of the density", "program": "our DFT code", "known_error": "In our tests on over 100 crystals, our DFT code's and VASP's mean charges of an element differed by 0.01 e in the median, and by about 0.3 e at most, in perchlorates, where our DFT code's match a calculation with all the electrons."}, "notes": ["Sites are numbered by element in the order of the structure's list, and are given only where an element's atoms differ by 0.05 e or more.", "A Bader charge is not an oxidation state: in a salt it's usually smaller, and in an alloy it also counts how the atoms share the space.", "Our own script averages the atoms' charges, and gives any maximum of the density on a bond between two like atoms of a non-metal or metalloid to those atoms."], "caution": "The crystal's structure or ground state is in some doubt; see the notes after the results.", "values": {"mean_charges_e": {"C": 0.26, "H": 0.11, "N": -1.36}, "charges_of_unlike_sites_e": {"C1": 0.41, "C2": 0.0, "C3": 0.44, "C4": 0.02, "C5": -0.03, "C6": -0.01, "C7": -0.03, "C8": -0.03, "C9": 0.02, "C10": -0.02, "C11": 0.61, "C12": 1.7, "H1": 0.05, "H2": 0.05, "H3": 0.52, "H4": 0.07, "H5": 0.03, "H6": 0.05, "H7": 0.05, "H8": 0.08, "H9": 0.08}, "mean_basin_volumes_Å3": {"C": 9.4, "H": 6.4, "N": 17.4}}, "structure": {"cell": {"a": 6.697, "b": 8.496, "c": 9.448, "alpha": 70.18, "beta": 71.23, "gamma": 68.5}, "sites": [["C", "2i", 0.0206, 0.2536, 0.368], ["C", "2i", 0.0447, 0.4147, 0.2744], ["C", "2i", 0.0712, 0.9627, 0.4389], ["C", "2i", 0.1306, 0.0977, 0.3138], ["C", "2i", 0.1751, 0.4204, 0.126], ["C", "2i", 0.215, 0.0461, 0.8017], ["C", "2i", 0.2612, 0.108, 0.1635], ["C", "2i", 0.281, 0.2691, 0.0706], ["C", "2i", 0.3584, 0.0257, 0.6473], ["C", "2i", 0.4139, 0.1624, 0.5343], ["C", "2i", 0.4464, 0.8557, 0.6138], ["C", "2i", 0.4723, 0.5646, 0.704], ["H", "2i", 0.0351, 0.4679, 0.6839], ["H", "2i", 0.0472, 0.0491, 0.8096], ["H", "2i", 0.2195, 0.7001, 0.4232], ["H", "2i", 0.1962, 0.5447, 0.0504], ["H", "2i", 0.2091, 0.1666, 0.8223], ["H", "2i", 0.2748, 0.9353, 0.8932], ["H", "2i", 0.3458, -0.0098, 0.1225], ["H", "2i", 0.3575, 0.2908, 0.5564], ["H", "2i", 0.3808, 0.281, 0.9539], ["N", "2i", 0.0992, 0.7866, 0.4816], ["N", "2i", 0.3939, 0.7216, 0.7245], ["N", "2i", 0.4676, 0.582, 0.3003]], "relaxed_in": "r²SCAN+rVV10", "starting_structure": "a measured one from the Crystallography Open Database"}, "ground_state": {"method": "r²SCAN+rVV10", "program": "our DFT code", "energy_above_hull_meV_per_atom": 233, "magnetic_order": "none"}, "notes_on_the_results": {"notes": ["The basins leave out 3% of the cell, where the density is under 0.001 electrons per bohr³.", "The remaining notes are on the crystal's structure and ground state.", "Its volume ends 6% smaller than in the measured structure from which it began. The calculation leaves out thermal and zero-point expansion.", "In r²SCAN+rVV10, a gap as narrow as this crystal's is often half the real one, or less."]}, "run_times": {"this_property": ["Our DFT code, r²SCAN+rVV10 single point with Bader charges (48 atoms, 100 k-points): 36 s on 16 vCPUs (AMD EPYC)."]}}